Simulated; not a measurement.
{"formula": "Tm2S3", "space_group": "Ia-3", "property": "the gap and the moments in a hybrid functional", "method": {"name": "a hybrid functional, starting from the crystal as relaxed in r²SCAN", "program": "dft", "settings": {"hybrid": "r2SCANh"}, "run_in": "r²SCANh", "as_run": ["The DFT code calculated the crystal as relaxed in r²SCAN, with no atom moved, in r²SCANh, which has 10% exact exchange at every range, with the rest of exchange and correlation from r²SCAN."], "in_general": "Bands and any moments are made self-consistent in the hybrid from the ground state's magnetic order, with atoms held and without spin–orbit coupling. The less a crystal screens, the more exact exchange it needs. In our tests against 125 nonmagnetic solids' measured gaps, HSE06 was mostly nearer where PBE0 gave under 5 eV, which averaged 0.5 too wide. PBE0 was nearer above. Beyond 6.5 eV both fell short. The DFT code gives the levels and the moments, and our own scripts find the band edges among them.", "caveats": ["The 4f electrons of Tm are held in the core, so these bands lack their levels, some of which may really lie inside a gap.", "Our PAW files hold the 4f electrons of Tm in the core, as those of a trivalent ion, so its 4f moments and levels are left out unless a method treats that shell by name."]}, "notes": ["The DFT code calculated the crystal as relaxed in r²SCAN, with no atom moved, in r²SCANh, which has 10% exact exchange at every range, with the rest of exchange and correlation from r²SCAN.", "The 4f electrons of Tm are held in the core, so these bands lack their levels, some of which may really lie inside a gap."], "values": {"band_gap_by_r²SCANh_in_eV": 3.22}, "structure": {"cell": {"a": 12.488}, "sites": [["Tm", "8a", 0, 0, 0], ["Tm", "24d", 0.2981, 0, 0.25], ["S", "48e", 0.0892, 0.1434, 0.6335]], "relaxed_in": "r²SCAN", "starting_structure": "a measured one from the Crystallography Open Database"}, "notes_on_the_results": {"notes": ["Band gap (r²SCANh): 3.22 eV, direct, at Γ. r²SCAN's own gap is 2.64 eV, and direct."]}, "run_times": {"this_calculation": ["r²SCANh single point with band energies (40 atoms, 3×3×3 k-mesh, bands at 3 k-points): 5.3 min on 32 vCPUs (AMD EPYC)."]}}